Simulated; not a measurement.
{"property": "segregation of a dopant, solute or vacancy to a planar fault", "host": "Al", "host_structure": "fcc", "fault": "intrinsic stacking fault on (1 1 1)", "guest": "Ga on a site of Al", "series": ["Guests on sites of Al at the intrinsic stacking fault on (1 1 1) in fcc Al"], "definition": "A segregation energy is that of the cell with the guest at a site, less that with it at the reference, 12.7 Å from the fault's middle. A negative one means that the fault binds the guest.", "method": "r²SCAN in VASP 6.6.1, with plane waves and PAW, in a fixed periodic cell of 132 sites, in which the faults lie 25 Å apart and the guest 9.8 Å from its images. The learned potential PET-MAD, which knows no charge, relaxed 15 starts, with the guest or its neighbours pushed off each site. r²SCAN relaxed every atom, from each ideal site, with no shake to break a start's symmetry. It took the PAW files Al and Ga_d, and our own optimiser moved the atoms. Any Bader charges are critic2's, on VASP's grid, and any moments are within the PAW spheres. The plane waves had a cutoff of 350 eV, with Gaussian smearing of 0.2 eV, and energies are taken to zero width. It was relaxed on 4×4×1 k-points, and its energy is on 10×10×3. Each final structure was run with and without spin, on the coarser mesh, and the lower state kept. PBEsol and RPBE repeated the main sites as single points on r²SCAN's structures, at 350 and 350 eV. The structures were scaled by 1.007 for PBEsol and 1.018 for RPBE, which brings the pure host to that functional's own volume. There is no spin–orbit coupling, and no vibration or temperature. Neighbours are listed out to 3.44 Å, or to 1.22 times the nearest one's distance if that is more. The clean fault's and the perfect crystal's values are from smaller cells, with their own meshes and cutoffs.", "known_errors": "No segregation energy has been checked directly. The changes that they imply in an intrinsic fault's energy missed their check against four measured alloys of Cu and Ag, with 5 to 10% of solute: all fell, as measured, but the median error was 75% (8 mJ/m²), and the three of Cu fell too far. Wider or longer cells, or denser k-meshes, moved the energies of ten substitutional solutes in nonmagnetic elemental metals by 0.005 eV (5%) on average, and at most by 0.02. Larger cells weren't tried in compounds. A search with three times the starts and no symmetry changed one of 13 cases drawn at random, none of them an interstitial, by over 0.01 eV. That was Ni in TiN, by 0.06, which can leave its site in several directions. A metal's expansion is an estimate, corrected by the finer mesh's stress and a guessed stiffness, and can differ by 0.05 Å from its relaxed structure's. Any checks and tests that are quoted were made in another program, our DFT code, on like cells. On six nonmagnetic solutes in metals, the two programs' segregation energies differed on average by 0.005 eV (6%) in r²SCAN, and 0.006 (9%) in PBEsol and RPBE.", "segregation_energy_on_the_site_nearest_the_fault's_middle_eV": {"r2SCAN": -0.03, "PBEsol": -0.031, "RPBE": -0.033}, "agreement": "The methods agree on the sign. They span 0.003, or 10% of their mean size.", "sites": [{"height_ang": -1.17, "segregation_energy_eV": {"r2SCAN": -0.03, "PBEsol": -0.031, "RPBE": -0.033}, "r2SCAN": {"without_the_guest": {"stacking": "hexagonal", "neighbours_ang": "6 Al at 2.821, 3 Al at 2.832, 3 Al at 2.846"}, "neighbours_ang": "9 Al at 2.828, 3 Al at 2.861", "move_off_the_site_ang": 0.02, "bader_charge_e": -0.8, "segregation_on_the_coarser_mesh_eV": -0.023}}, {"height_ang": -3.48, "segregation_energy_eV": {"r2SCAN": 0.009, "PBEsol": 0.001, "RPBE": -0.002}, "r2SCAN": {"without_the_guest": {"stacking": "cubic", "neighbours_ang": "3 Al at 2.816, 6 Al at 2.821, 3 Al at 2.832"}, "neighbours_ang": "3 Al at 2.818, 6 Al at 2.829, 3 Al at 2.849", "move_off_the_site_ang": 0.01, "bader_charge_e": -0.8, "segregation_on_the_coarser_mesh_eV": 0.016}}, {"height_ang": -5.78, "segregation_energy_eV": {"r2SCAN": -0.01}, "r2SCAN": {"without_the_guest": {"stacking": "cubic", "neighbours_ang": "3 Al at 2.816, 9 Al at 2.821"}, "neighbours_ang": "9 Al at 2.828, 3 Al at 2.837", "move_off_the_site_ang": 0.01, "bader_charge_e": -0.8, "segregation_on_the_coarser_mesh_eV": -0.011}}, {"height_ang": -10.39, "segregation_energy_eV": {"r2SCAN": 0.002}, "r2SCAN": {"without_the_guest": {"stacking": "cubic", "neighbours_ang": "12 Al at 2.822"}, "neighbours_ang": "12 Al at 2.830", "move_off_the_site_ang": 0.0, "bader_charge_e": -0.8, "segregation_on_the_coarser_mesh_eV": 0.003}}, {"height_ang": -12.69, "role": "the reference", "stands_at_eV": 0.0, "r2SCAN": {"without_the_guest": {"stacking": "cubic", "neighbours_ang": "12 Al at 2.822"}, "neighbours_ang": "12 Al at 2.831", "move_off_the_site_ang": 0.0, "bader_charge_e": -0.8}}], "change_in_the_fault's_energy_for_each_percent_of_those_sites_mJ_per_m2": {"about": "It's an estimate for dilute guests spread at random, with no segregation. One part sums the energies on the 6 atomic planes of Al nearest the fault, and is uncertain by about 0.7, from the reference alone. The other is from the clean fault's energies in our DFT code under biaxial strains of ±2%, as each per cent changes the lattice by +0.017%, taken as alike along all axes.", "r2SCAN": -1.5, "its_parts": {"from_the_sites": -1.5, "from_the_lattice": 0.0}}, "relaxation_volume_at_the_reference_from_the_cell's_pressure_r2SCAN_ang3": 0.8, "clean_fault_r2SCAN": {"energy_mJ_per_m2": 161, "expansion_along_the_normal_ang": 0.05, "volume_for_each_site_ang3": 15.9}, "perfect_crystal_r2SCAN": {"space_group": "Fm-3m (225)", "unstrained_cell_to_which_the_indices_refer": {"a_ang": 3.989, "b_ang": 3.989, "c_ang": 3.989, "alpha": 90.0, "beta": 90.0, "gamma": 90.0}, "bulk_modulus_at_fixed_shape_and_sites_GPa": 93}, "structures_r2SCAN": {"about": "The atoms are those nearest the guest, in Å from it, with z along the fault's normal.", "cell_ang": [[8.462, -4.885, 0.0], [0.0, 9.771, 0.0], [0.0, 0.0, 25.387]], "at_a_height_of_-1.17_ang": ["Ga 0.000 0.000 0.000", "Al 1.416 0.818 -2.304", "Al 0.000 -1.636 -2.304", "Al -1.416 0.818 -2.304", "Al 1.417 2.448 0.021", "Al 2.828 0.003 0.021", "Al -1.412 -2.451 0.021", "Al 1.412 -2.451 0.021", "Al -2.828 0.003 0.021", "Al -1.417 2.448 0.021", "Al 1.412 0.815 2.351", "Al 0.000 -1.631 2.351", "Al -1.412 0.815 2.351", "Al -2.816 -1.626 -2.291", "Al 2.816 -1.626 -2.291", "Al 0.000 3.251 -2.291", "Al -2.814 -1.625 2.345", "Al 2.814 -1.625 2.345", "Al 0.000 3.250 2.345", "Al 0.000 0.000 4.657", "Al -1.410 -0.814 -4.597", "Al 0.000 1.628 -4.597", "Al 1.410 -0.814 -4.597", "Al -4.229 -2.442 0.022", "Al 0.000 4.883 0.022", "Al 4.229 -2.442 0.022", "Al 1.409 -4.076 -2.293", "Al -2.825 3.258 -2.293", "Al 1.409 -4.075 2.349", "Al -2.824 3.258 2.349"], "at_the_reference": ["Ga 0.000 0.000 0.000", "Al 1.415 2.450 0.000", "Al 2.829 0.000 0.000", "Al -1.415 -2.450 0.000", "Al 1.415 -2.450 0.000", "Al -2.829 0.000 0.000", "Al -1.415 2.450 0.000", "Al 1.414 0.816 -2.314", "Al -1.414 -0.816 2.314", "Al 1.414 -0.816 2.314", "Al 0.000 -1.633 -2.314", "Al 0.000 1.633 2.314", "Al -1.414 0.816 -2.314", "Al 2.817 1.626 2.305", "Al -2.817 -1.626 -2.305", "Al 0.000 -3.253 2.305", "Al 2.817 -1.626 -2.305", "Al -2.817 1.626 2.305", "Al 0.000 3.253 -2.305", "Al -4.231 -2.443 0.000", "Al 0.000 -4.885 0.000", "Al -4.231 2.443 0.000", "Al 2.823 -3.258 2.306", "Al 1.410 -4.074 -2.306", "Al -1.410 4.074 2.306", "Al -2.823 3.258 -2.306", "Al 1.409 0.814 4.613", "Al -1.409 -0.814 -4.613", "Al 0.000 -1.627 4.613", "Al 1.409 -0.814 -4.613"]}, "run_times": ["r²SCAN relaxation of the perfect crystal, in VASP (1 atoms): 258 s on 16 vCPUs (AMD EPYC).", "r²SCAN relaxation of a fault, with single points of it and of the perfect crystal, in VASP (11 atoms): 968 s on 32 vCPUs (AMD EPYC).", "a search of a guest's sites and forms on the learned potential PET-MAD (132 atoms): 46 s on 16 vCPUs (AMD EPYC).", "r²SCAN runs of the wide cell without a guest, in VASP, 2 runs (132 atoms): 2,439 to 4,060 s each on 32 vCPUs (AMD EPYC).", "r²SCAN relaxation and single point of a guest at one site, in VASP, 5 runs (132 atoms): 3,643 to 4,838 s each on 32 vCPUs (AMD EPYC, Intel Xeon).", "PBEsol search for the perfect crystal's volume, in VASP (1 atoms): 50 s on 16 vCPUs (AMD EPYC).", "PBEsol single points on r²SCAN's structures, in VASP, 3 runs (132 atoms): 1,222 to 1,466 s each on 32 vCPUs (AMD EPYC).", "RPBE search for the perfect crystal's volume, in VASP (1 atoms): 55 s on 16 vCPUs (AMD EPYC).", "RPBE single points on r²SCAN's structures, in VASP, 3 runs (132 atoms): 1,458 to 1,760 s each on 32 vCPUs (AMD EPYC)."]}